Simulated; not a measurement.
{"formula": "BaSi2O5", "space_group": "Pnma", "property": "Bader charges", "method": {"name": "r²SCAN, with Bader's analysis of the density", "program": "our DFT code", "known_error": "In our tests on over 100 crystals, our DFT code's and VASP's mean charges of an element differed by 0.01 e in the median, and by about 0.3 e at most, in perchlorates, where our DFT code's match a calculation with all the electrons."}, "notes": ["Sites are numbered by element in the order of the structure's list, and are given only where an element's atoms differ by 0.05 e or more.", "A Bader charge is not an oxidation state: in a salt it's usually smaller, and in an alloy it also counts how the atoms share the space.", "Our own script averages the atoms' charges, and gives any maximum of the density on a bond between two like atoms of a non-metal or metalloid to those atoms.", "The remaining notes are on the crystal's structure and ground state.", "A crystal with this formula and space group has been made, but this one began from another, predicted structure, and needn't have the same arrangement of atoms.", "The gap in r²SCAN is typically 20 to 30% too narrow, by our tests."], "caution": "The crystal's structure or ground state is in some doubt; see the notes after the results.", "values": {"mean_charges_e": {"Ba": 1.68, "Si": 3.32, "O": -1.66}, "charges_of_unlike_sites_e": {"O1": -1.71, "O2": -1.69, "O3": -1.62}, "mean_basin_volumes_Å3": {"Ba": 27.0, "Si": 2.8, "O": 17.9}}, "structure": {"cell": {"a": 5.115, "b": 7.469, "c": 13.249}, "sites": [["Ba", "4c", 0.1933, 0.25, 0.038], ["Si", "8d", 0.1892, 0.0391, 0.3019], ["O", "4c", 0.1532, 0.25, 0.2696], ["O", "8d", 0.1041, 0.0425, 0.7187], ["O", "8d", 0.2186, 0.5205, 0.9154]], "relaxed_in": "r²SCAN", "starting_structure": "a calculated one from the Alexandria database"}, "ground_state": {"method": "r²SCAN", "program": "our DFT code", "energy_above_hull_meV_per_atom": 94, "magnetic_order": "none"}, "notes_on_the_results": {"notes": ["The basins leave out 4% of the cell, where the density is under 0.001 electrons per bohr³.", "The remaining notes are on the crystal's structure and ground state.", "The crystal lies 94 meV per atom above another structure of this formula, a measured one (COD 9000082) in space group Pnma too but with its atoms arranged differently."]}, "run_times": {"this_property": ["Our DFT code, r²SCAN single point with Bader charges (32 atoms, 80 k-points): 17 s on 16 vCPUs (AMD EPYC)."]}}